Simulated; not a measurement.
{"formula": "Sr3La(CN2)2F5", "space_group": "Cm", "property": "electric field gradients and quadrupole couplings", "method": {"name": "r²SCAN", "program": "dft", "known_error": "In our tests on 74 crystals, 83 quadrupole couplings of various elements lay typically 10% from the measured ones, and within 25% four times in five, though small ones can be far off."}, "notes": ["The gradients are for atoms at rest. Vzz is the tensor's principal value of largest size. A coupling is the size of eQVzz/h, for the isotope's tabulated quadrupole moment Q (Stone, IAEA, INDC(NDS)-0833, 2021). A site's number counts its element's sites in the structure's order.", "The remaining notes are on the crystal's structure and ground state.", "The gap in r²SCAN is typically 20 to 30% too narrow, by our tests."], "caution": "Some of these results are doubtful; see the notes after them.", "values": {"sites": {"Sr1": {"Vzz_1e21_V_per_m2": -4.2, "asymmetry": 0.92, "isotope": "87Sr", "quadrupole_coupling_size_MHz": 31.0, "highest_NQR_line_MHz": 4.79}, "Sr2": {"Vzz_1e21_V_per_m2": -5.02, "asymmetry": 0.59, "isotope": "87Sr", "quadrupole_coupling_size_MHz": 37.0, "highest_NQR_line_MHz": 5.99}, "La": {"Vzz_1e21_V_per_m2": -5.23, "asymmetry": 0.89, "isotope": "139La", "quadrupole_coupling_size_MHz": 26.1, "highest_NQR_line_MHz": 5.11}, "C": {"Vzz_1e21_V_per_m2": -4.17, "asymmetry": 0.03}, "N1": {"Vzz_1e21_V_per_m2": 1.18, "asymmetry": 0.85, "Vzz_axis": "towards a neighbouring C", "isotope": "14N", "quadrupole_coupling_size_MHz": 0.582, "highest_NQR_line_MHz": 0.559}, "N2": {"Vzz_1e21_V_per_m2": -1.02, "asymmetry": 0.85, "Vzz_axis": "at 90° to its shortest bond (to C)", "isotope": "14N", "quadrupole_coupling_size_MHz": 0.503, "highest_NQR_line_MHz": 0.484}, "F1": {"Vzz_1e21_V_per_m2": 2.22, "asymmetry": 0.27}, "F2": {"Vzz_1e21_V_per_m2": 1.59, "asymmetry": 0.24}, "F3": {"Vzz_1e21_V_per_m2": 1.58, "asymmetry": 0.16}, "F4": {"Vzz_1e21_V_per_m2": 1.5, "asymmetry": 0.83}}}, "structure": {"cell": {"a": 6.573, "b": 11.541, "c": 6.548, "beta": 119.81}, "sites": [["Sr", "2a", 0, 0, 0], ["Sr", "4b", 0.1735, 0.3418, 0.3314], ["La", "2a", 0.3319, 0, 0.6646], ["C", "4b", 0.1861, 0.2486, 0.8235], ["N", "4b", 0.1132, 0.3363, 0.7015], ["N", "4b", 0.2604, 0.1604, 0.9427], ["F", "2a", 0.4129, 0, 0.3367], ["F", "2a", 0.6592, 0, 0.0682], ["F", "2a", 0.924, 0, 0.5884], ["F", "4b", 0.061, 0.1383, 0.336]], "relaxed_in": "r²SCAN", "starting_structure": "a calculated one from the Materials Project"}, "ground_state": {"method": "r²SCAN", "program": "dft", "energy_above_hull_meV_per_atom": 0, "magnetic_order": "none"}, "notes_on_the_results": {"notes": ["By Löwdin's projections, N1's p orbital along the axis of Vzz holds 1.32 electrons, and the two across it 1.40 each on average; N2's p orbital along the axis of Vzz holds 1.40 electrons, and the two across it 1.35 each on average. These counts move charge from anions to cations, so they compare only between sites with like neighbours, and to about 0.03 electron. In our tests an imbalance of under 0.2 electron followed the gradient poorly.", "Where the asymmetry is near 1, Vzz's sign and axis say little."]}, "run_times": {"this_property": ["r²SCAN single point with electric field gradients (15 atoms, 192 k-points): 8 s on 16 vCPUs (AMD EPYC).", "r²SCAN single point (15 atoms, 192 k-points): 17 s on 16 vCPUs (AMD EPYC).", "Together these used 6.7 vCPU-minutes."]}}